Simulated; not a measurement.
{"what": "Modifying a surface, as before an etch: added O, on bare Rh(100)", "coverage": "1 O atom in the cell, which is 0.9 per nm², or 1/16 for each (1×1) cell of the unreconstructed face", "series": "The coverage changes, through 1, 4, 8, 12, 16, 24 and 32 in the cell.", "method": "Plane-wave PAW DFT in our DFT code, with a smooth cutoff centred on 570 eV, a Γ-centred 3×3 mesh, a dipole correction, and Gaussian smearing of 0.2 eV, extrapolated to zero. Slabs and gases were relaxed in r²SCAN+rVV10. RPBE and rev-vdW-DF2 are single points on the r²SCAN+rVV10 structures and lattice, and of those only rev-vdW-DF2 has dispersion. The cell keeps the untreated lattice, so a modified layer can be strained. Energies have no zero-point, thermal or spin–orbit terms, and none is a barrier. Each slab's energy had a search for lower electronic states, spin-polarised ones included. Each gas is the lowest of a few shapes, in each functional's own lowest spin, which needn't be the measured ground state.", "starting_surface": "Rh₈₀, over 114.8 Å². The slab was cut from the bulk crystal, with 5 atomic layers. The lowest 2 are held at the bulk's places.", "search": "Basin hopping with short anneals, on the learned potentials PET-MAD-XS and PET-MAD-S (1.6), which have no spin, tried 6,182 structures, with the added atoms on the surface, in its bonds and beneath it. The lowest structures with other added elements were also tried here, first on a learned potential. The surface's own atoms could move, but none was added or lost. A structure didn't count if a molecule had come off, if two like added atoms had bonded, if one lay among the held atoms, or if it stood over 6 Å above the starting top. DFT calculated 6 of them and relaxed 2, with PET-MAD-S choosing the optimiser's steps. DFT ranked them without spin, apart from the few that had a search for lower states. The lowest in this cell needn't be the real surface's form, nor one that it can reach.", "known_errors": "This kind's check against measurements passed for structures, and missed for energies and levels. In r²SCAN+rVV10, 25 bond lengths of adatoms on metals, Si and Ge were off by a mean 1.3% (0.03 Å), and the commonest site was right in all 30 layers, though for I on Ni(100) the lowest structure was a rebuilt one, and not the measured overlayer. It overbound H, O, Cl and I on metals by a mean 12% of the bond to the free atom (0.41 eV in 14 cases, against a mark of 8%), and by 28% in the four with a halogen. On those 14, rev-vdW-DF2 erred by 12% and RPBE by 5%. They take the lowest calculated coverage, which can be below the measured one. In r²SCAN+rVV10, eight changes of a work function, ionisation energy or electron affinity were off by a mean 38% (0.51 eV, against a mark of 25%), and 11 of 12 measured signs were right. The largest error was 87% (2.6 eV), for O on diamond, where the search found a rebuilt layer that the real surface needn't have. Against nine measured enthalpies of reactions among main-group gases, the bare electronic energies were off by a mean 2% (0.16 eV) in r²SCAN+rVV10, 8% in RPBE, 5% in rev-vdW-DF2 and 2% in HSE06. Against four of tungsten's fluorides, which also lack spin–orbit coupling, r²SCAN+rVV10 overbound by a mean 7% (0.9 eV). Removal energies haven't been checked against measurements, and aren't etch rates. They can jump by several eV between coverages, with how well the hole heals. Of about 1,600 whose remaining atoms another calculation also reached, a fifth were over 10% lower with the rest in its lowest known form. RPBE's removal energies can be far below the others'. In one test each on Si, TiN and HfO₂, relaxing the slabs in RPBE at its own volume raised them by 1, 5 and 19% (up to 0.65 eV), which closed under a fifth of that difference. A second search, twice as hard and from another seed, ended over 0.05 eV a cell above or below the first in 3 of 78 plain overlayers, and in 33 of 76 rebuilt layers. Those 33 differed by a median 3% of the mean reaction energy (0.04 eV), and four by over 10%. On the same structures and one k-point, VASP differed from our DFT code by a mean 0.7% in both 173 reaction energies (0.01 eV) and 100 removal energies (0.03 eV).", "doubts": ["Some of these results are doubtful; see the notes after them."], "lowest_structure_in_r²SCAN+rVV10": "The added atoms lie on the surface, and break none of its back bonds.", "reaction_energies_eV (negative is downhill)": [{"reaction": "1/2 O₂(g) → O(surface)", "mean_from_the_starting_surface": {"r²SCAN+rVV10": -2.33, "RPBE": -1.69, "rev-vdW-DF2": -2.19}, "methods_on_its_sign": "they agree"}, {"reaction": "O(g) → O(surface)", "mean_from_the_starting_surface": {"r²SCAN+rVV10": -5.16, "RPBE": -4.59, "rev-vdW-DF2": -5.28}, "methods_on_its_sign": "they agree"}, {"reaction": "H₂O(g) → O(surface) + H₂(g)", "mean_from_the_starting_surface": {"r²SCAN+rVV10": 0.16, "RPBE": 0.67, "rev-vdW-DF2": 0.23}, "methods_on_its_sign": "they agree"}], "taking_off_an_atom": {"about": "The energy to take one atom of the surface into the gas, alone or with ligands from within 5 Å. PET-MAD-S ranked up to 12 unlike atoms that have enough within that reach, mostly with only their own and the nearest others, and DFT relaxed what the easiest of those left behind. That had no further search, so each value is an upper bound on its reaction's energy in this cell. A lone atom was taken from a modified site. Bonds and moves are net changes, since a like atom can drop into the hole. Only these products were tried.", "from_this_surface": [{"leaves_as": "Rh(g)", "its_unpaired_electrons_in_r²SCAN+rVV10": 3, "energy_eV": {"r²SCAN+rVV10": 6.27, "RPBE": 5.2, "rev-vdW-DF2": 6.55}, "methods_on_the_sign": "they agree", "bonds_cut": {"Rh–Rh": 8, "Rh–O": 1}, "atoms_tried": 1, "largest_move_of_the_rest_Å": 0.21, "doubts": ["Some of these results are doubtful; see the notes after them."], "notes_on_the_results": {"doubts": ["In r²SCAN+rVV10 the program warned of: unconfirmed nonmagnetic state."]}}], "from_the_starting_surface": [{"leaves_as": "Rh(g)", "its_unpaired_electrons_in_r²SCAN+rVV10": 3, "energy_eV": {"r²SCAN+rVV10": 6.48, "RPBE": 5.55, "rev-vdW-DF2": 6.83}, "methods_on_the_sign": "they agree", "bonds_cut": {"Rh–Rh": 8}, "atoms_tried": 1, "largest_move_of_the_rest_Å": 0.04, "doubts": ["Some of these results are doubtful; see the notes after them."], "notes_on_the_results": {"doubts": ["In r²SCAN+rVV10 the program warned of: unconfirmed nonmagnetic state."]}}]}, "the_modified_layer": {"about": "All in r²SCAN+rVV10, as means over each group. For the surface's own atoms, two numbers are the values before and after the modification. Bonds are judged by distance. A back bond joins two of the starting surface's atoms, other than H and terminal groups, and counts as broken once it's 25% longer or another atom has gone into it. ICOHP (more negative for a stronger covalent bond, and not a bond energy) and the bond order ICOBI come from our DFT code's own, still provisional projection, and compare only between bonds of the same elements. Bader's charges are left out where their basins are in doubt. Löwdin's depend on the projection, and show only trends.", "added_atoms": [{"atoms": "1 O, bonded to 4 Rh", "height_over_those_Å": 0.98, "Bader_charge_e": -0.86, "Löwdin_charge_e": -0.7, "O–Rh": {"length_Å": 2.124, "ICOHP_eV": -2.26, "ICOBI": 0.33}}], "lowest_and_highest_added_atom_over_the_starting_top_Å": [1.02, 1.02], "mean_distance_to_the_nearest_like_added_atom_Å": {"O": 10.71}, "the_surface's_atoms": [{"atoms": "4 Rh, bonded to 1 O of the added atoms", "rise_Å": 0.04, "Bader_charge_e": [-0.04, 0.16], "change_of_Löwdin_charge_e": 0.16, "back_bonds_an_atom": {"before": 8.0, "kept": 8.0}, "kept_back_bonds": {"to": "Rh", "length_Å": [2.65, 2.668], "ICOHP_eV": [-1.33, -1.19], "ICOBI": [0.267, 0.241]}}], "broken_back_bonds_in_the_cell": 0}, "levels_eV": {"work_function_before_and_after": {"r²SCAN+rVV10": [5.2, 5.28], "RPBE": [4.92, 4.99], "rev-vdW-DF2": [5.38, 5.45]}, "its_change": {"r²SCAN+rVV10": 0.08, "RPBE": 0.06, "rev-vdW-DF2": 0.07}}, "other_structures": {"others_that_r²SCAN+rVV10_relaxed_to_within_0.01_to_0.2_eV_a_cell": 0, "some_with_other_sites_or_bonds (which needn't be the next lowest)": [{"r²SCAN+rVV10_energy_above_this_one_eV_a_cell": 0.42, "added_atoms": "1 O bonded to 3 Rh. Broken bonds of the surface's own: 8. New ones: 3."}]}, "structure": {"about": "Relaxed in r²SCAN+rVV10, in Cartesian Å, and without its 32 deepest atoms.", "cell": [[10.714, 0.0, 0.0], [0.0, 10.714, 0.0], [0.0, 0.0, 27.0]], "added": ["O 8.04 2.68 10.53"], "others": ["Rh 9.37 4.01 9.55", "Rh 9.37 1.35 9.55", "Rh 6.70 4.01 9.55", "Rh 6.70 1.35 9.55", "Rh 4.02 6.70 9.51", "Rh 4.02 9.38 9.51", "Rh 1.34 6.70 9.51", "Rh 1.34 9.38 9.51", "Rh 6.69 6.70 9.51", "Rh 6.69 9.37 9.51", "Rh 4.01 1.34 9.51", "Rh 4.01 4.02 9.51", "Rh 9.38 6.70 9.51", "Rh 9.38 9.37 9.51", "Rh 1.34 1.34 9.51", "Rh 1.34 4.02 9.51", "Rh 5.37 5.35 7.71", "Rh 5.37 0.01 7.71", "Rh 10.70 5.35 7.71", "Rh 10.70 0.01 7.71", "Rh 8.04 8.04 7.70", "Rh 2.68 2.68 7.70", "Rh 2.68 8.04 7.70", "Rh 5.35 8.04 7.70", "Rh 2.68 5.36 7.70", "Rh 2.68 10.71 7.70", "Rh 0.01 8.04 7.70", "Rh 5.34 2.68 7.69", "Rh 8.04 5.37 7.69", "Rh 8.04 10.70 7.69", "Rh 0.02 2.68 7.69", "Rh 8.04 2.68 7.64", "Rh 6.69 6.70 5.79", "Rh 6.69 9.38 5.79", "Rh 1.34 4.02 5.79", "Rh 1.34 1.34 5.79", "Rh 4.02 4.02 5.79", "Rh 4.02 1.34 5.79", "Rh 9.38 6.70 5.79", "Rh 9.38 9.38 5.79", "Rh 6.69 4.02 5.79", "Rh 6.69 1.34 5.79", "Rh 9.38 4.02 5.79", "Rh 9.38 1.34 5.79", "Rh 4.01 6.70 5.78", "Rh 4.01 9.37 5.78", "Rh 1.34 6.70 5.78", "Rh 1.34 9.37 5.78"]}, "notes_on_the_results": {"doubts": ["In r²SCAN+rVV10 the program warned of: unconfirmed nonmagnetic state.", "Of the starting surface: In r²SCAN+rVV10 the program warned of: unconfirmed nonmagnetic state."]}, "run_times": ["r²SCAN+rVV10 relaxation of the starting surface in our DFT code, with other functionals' single points (80 atoms): 3,024 s on 16 vCPUs (AMD EPYC).", "r²SCAN+rVV10 relaxations of a gas in our DFT code, with other functionals' single points, 5 runs (1 to 3 atoms): 29 to 800 s each on 8 vCPUs (AMD EPYC).", "relaxations with the treatment undone, on the learned potential PET-MAD-S (1.6): 14 s on 32 vCPUs (AMD EPYC).", "r²SCAN+rVV10 relaxations of the surfaces that products leave behind, in our DFT code, with other functionals' single points, 2 runs (79 to 80 atoms): 1,570 to 1,602 s each on 32 vCPUs (AMD EPYC).", "basin hopping on the learned potentials PET-MAD-XS and PET-MAD-S (1.6), 2 runs (81 atoms): 611 to 982 s each on 16 vCPUs (AMD EPYC).", "r²SCAN+rVV10 relaxations of a coverage's candidates in our DFT code, with other functionals' single points (81 atoms): 3,549 s on 32 vCPUs (AMD EPYC).", "relaxations with a learned potential, and not DFT (81 atoms): 1 s on one shared H100."]}